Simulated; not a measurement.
{"material": "amorphous Cr₅₀Al₂₅C₂₅", "nominal_atomic_percent": {"Al": 25.0, "C": 25.0, "Cr": 50.0}, "how_its_cells_were_made": "The learned potential PET-MAD-S 1.6 cooled 6 melts of about 96 atoms (starting temperature 2600 to 2800 K) at 70 to 78 K/ps, with its pressure corrected to DFT's, to 45% of their starting temperature, and then to 300 K in a few ps. VASP, in r²SCAN at one k-point, without spin, then relaxed each glass's atoms and volume at 0 K. So fast a quench leaves more disorder than a real glass has, and the composition may really crystallise or unmix.", "cell": "Number 5 of 6. One cell's values scatter about the glass's.", "atoms_in_the_cell": {"Al": 24, "C": 24, "Cr": 48}, "structure": {"method": "A learned potential's quench, relaxed in r²SCAN by VASP.", "cubic_cell_side_angstrom": 10.181, "positions_angstrom": {"Al": [[7.11, 5.39, 9.72], [8.3, 3.53, 8.18], [0.66, 3.48, 3.55], [6.23, 2.58, 6.61], [2.96, 2.08, 7.41], [9.32, 6.69, 10.13], [9.26, 9.04, 1.25], [5.86, 2.24, 3.38], [4.21, 4.32, 7.22], [8.73, 2.11, 5.76], [8.84, 6.82, 2.68], [0.46, 8.36, 3.95], [3.47, 5.13, 3.04], [3.05, 2.31, 2.8], [6.35, 5.08, 2.15], [5.46, 3.18, 9.12], [9.82, 1.94, 1.59], [7.27, 2.78, 0.85], [6.04, 0.4, 8.97], [1.54, 10.17, 0.77], [8.26, 3.45, 3.37], [2.52, 4.3, 5.27], [8.23, 0.79, 3.27], [0.22, 4.03, 6.48]], "C": [[6.51, 8.92, 0.04], [0.83, 5.99, 6.23], [1.45, 3.38, 8.15], [5.67, 1.0, 5.5], [9.33, 3.0, 10.08], [3.65, 10.03, 1.05], [5.84, 7.18, 2.54], [3.3, 5.17, 0.68], [2.99, 0.63, 3.99], [7.77, 6.37, 6.14], [6.1, 0.23, 2.65], [1.92, 7.64, 8.42], [6.76, 4.49, 4.03], [4.98, 6.58, 7.54], [2.88, 2.51, 0.54], [7.78, 0.28, 8.01], [0.34, 0.39, 9.13], [8.22, 9.53, 4.61], [4.14, 9.45, 8.57], [2.74, 7.11, 2.89], [1.17, 0.26, 6.47], [0.57, 5.62, 1.04], [9.39, 8.0, 7.75], [4.19, 8.5, 5.61]], "Cr": [[6.48, 5.38, 7.31], [0.47, 1.8, 7.47], [4.53, 10.16, 6.84], [7.83, 8.56, 8.79], [3.54, 7.89, 7.37], [8.75, 1.17, 9.47], [6.77, 6.48, 4.44], [4.48, 3.61, 1.2], [0.29, 4.45, 9.34], [2.08, 5.78, 7.58], [7.09, 10.07, 6.26], [1.66, 1.81, 5.19], [3.61, 1.01, 9.56], [2.26, 6.91, 4.92], [7.06, 7.35, 1.06], [7.29, 0.18, 0.99], [1.94, 6.29, 9.98], [1.78, 4.04, 1.3], [6.92, 8.7, 3.54], [4.48, 7.6, 3.79], [1.01, 5.94, 3.07], [2.88, 9.17, 2.62], [5.25, 8.98, 1.61], [0.95, 0.7, 3.36], [5.04, 1.29, 1.17], [9.51, 9.92, 7.49], [9.23, 6.12, 7.51], [4.06, 2.1, 5.21], [9.16, 4.49, 1.28], [2.93, 3.87, 9.3], [6.01, 7.85, 6.23], [4.86, 9.94, 4.25], [4.11, 6.86, 1.34], [9.69, 5.98, 4.91], [1.21, 7.69, 1.57], [8.55, 8.1, 5.83], [7.85, 4.46, 5.65], [4.28, 6.19, 5.66], [2.04, 9.95, 8.15], [5.15, 4.2, 4.93], [0.87, 7.93, 6.69], [9.88, 0.09, 5.19], [5.34, 7.89, 9.08], [4.49, 5.74, 9.33], [0.46, 8.53, 9.24], [1.16, 2.1, 9.77], [2.47, 9.56, 5.39], [3.23, 8.45, 10.01]]}}, "density": {"method": "The volume that VASP's r²SCAN gave after the learned potential's quench.", "known_error": "Against 31 measured amorphous metals it was 3% high on average, and its root-mean-square error in a change was 9%.", "g_per_cm3": 5.4}, "resistivity": {"method": "Calculated by the Kubo–Greenwood formula, in r²SCAN without spin, by our plane-wave PAW DFT code, at 500 eV on a shifted 3×3×3 mesh. The formula's delta function is broadened to a half-width of 0.1 eV at 1/e of its height. The conductivity is averaged over the axes. The structure is VASP's relaxed one, with no thermal motion, so the temperature enters only by the Fermi function. Spin–orbit coupling, localisation beyond the cell, and a real sample's impurities, voids and surfaces are left out.", "known_error": "It narrowly missed our bar on 93 measured amorphous metals with under 40% of Mn, Fe and Co. It was about 10% low on average, and the root-mean-square error of the logarithm was 26% (32% among films), against 53% for one constant. By a split made afterwards, the 71 that are based on transition metals give 21% against 28%, with 83% of clearly different pairs in the right order, where our bar is 85%. All ten that measure over 300 µΩ cm came out at 0.4 to 0.7 of that. Only one of the 93 held nitrogen, and none was a boride or phosphide of an early transition metal.", "cautions": ["Some of these results are doubtful; see the notes after them."], "at_300_k_microohm_cm": 258.0, "at_other_broadenings_microohm_cm": {"0.05 eV": 267.0, "0.2 eV": 238.0, "0.4 eV": 199.0}, "notes_on_the_results": {"cautions": ["In this cell, the program found no broadening at which the conductivity is level at 300 K.", "The ten checked alloys that were calculated at over 200 µΩ cm came out at 0.5 to 1.4 of their measured values, and mostly too low."]}}, "density_of_states": {"method": "Our sums over the same levels, in r²SCAN without spin, by our plane-wave PAW DFT code, each broadened by exp(−x²/s²) with s = 0.15 eV, and counting both spins.", "known_error": "It wasn't checked against measurements. A measured Sommerfeld coefficient is larger than the bare one, by the electrons' coupling to vibrations and spins.", "at_the_fermi_level_per_ev_and_atom": 0.6}, "run_times": ["r²SCAN ground state and Kubo–Greenwood sums in our DFT code (96 atoms): 166 s on 16 vCPUs (AMD EPYC)."]}